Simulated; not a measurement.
{"formula": "Cs2NbSCl5", "space_group": "I4mm", "property": "effective masses", "method": {"name": "r²SCAN+rVV10 without spin–orbit coupling or phonons, as the bare bands' conductivity masses, averaged over each edge's carriers at 300 K", "program": "The DFT code and BoltzTraP2 26.3.1", "known_error": "In our tests against HSE06 with spin–orbit coupling, r²SCAN's mean masses were 8% off for the electrons of 12 semiconductors and 13% off for the holes of nine, which were mostly too light."}, "notes": ["A carrier's mass is the harmonic mean over directions.", "The distance to the next band is the least at one k-point, among the states within 0.1 eV of the edge.", "Spin–orbit coupling splits a degenerate valence top, and can make the holes' density-of-states mass lighter.", "Coordinates of k are in the reciprocal axes of the conventional cell.", "The remaining notes are on the crystal's structure and ground state.", "The gap of a halide in r²SCAN+rVV10 is typically 25 to 35% too narrow, by our tests."], "values": {"electron_mass_mₑ": 2.5, "electron_masses_by_direction_mₑ": {"in the ab plane": 1.7, "along c": 17}, "electron_density_of_states_mass_mₑ": 3.1, "effective_density_of_conduction_states_at_300_K_per_cm3": 1.4e+20, "conduction_bottom_at": "zone-boundary point k = (0, 0, 1)", "distance_to_the_next_conduction_band_eV": 0.59, "hole_mass_mₑ": 2.6, "hole_masses_by_direction_mₑ": {"in the ab plane": 4.2, "along c": 1.5}, "hole_density_of_states_mass_mₑ": 5.6, "effective_density_of_valence_states_at_300_K_per_cm3": 3.4e+20, "valence_top_at": "Γ", "distance_to_the_next_valence_band_eV": 0.0}, "structure": {"cell": {"a": 7.179, "c": 10.374}, "sites": [["Cs", "4b", 0, 0.5, 0], ["Nb", "2a", 0, 0, 0.2287], ["S", "2a", 0, 0, 0.0172], ["Cl", "2a", 0, 0, 0.4798], ["Cl", "8c", 0.2371, 0.2371, 0.2525]], "relaxed_in": "r²SCAN+rVV10", "starting_structure": "a calculated one from the Alexandria database"}, "ground_state": {"method": "r²SCAN+rVV10", "program": "dft", "energy_above_hull_meV_per_atom": 0, "magnetic_order": "none"}, "notes_on_the_results": {"notes": ["Two bands meet at the valence top, to within 5 meV."]}, "run_times": {"this_property": ["r²SCAN+rVV10 single point with band energies (9 atoms, 75 k-points, bands at 27 k-points): 14 s on 4 vCPUs (Intel Xeon).", "r²SCAN+rVV10 single point with band energies, 4 runs (9 atoms, 75 k-points): from 11 s (bands at 320 k-points) to 24 s (bands at 162 k-points) on 16 vCPUs, summing to 63 s.", "BoltzTraP2, band interpolation and Boltzmann transport (9 atoms, 6 bands, 281 irreducible k-points): 5 s on 4 vCPUs (AMD EPYC).", "Together these used 18 vCPU-minutes."]}}